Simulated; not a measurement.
{"formula": "C15H7NO3", "space_group": "P2_1", "property": "effective masses", "method": {"name": "r²SCAN+rVV10 without spin–orbit coupling or phonons, as the bare bands' conductivity masses, averaged over each edge's carriers at 300 K", "program": "The DFT code and BoltzTraP2 26.3.1"}, "notes": ["A carrier's mass is the harmonic mean over directions.", "The distance to the next band is the least at one k-point, among the states within 0.1 eV of the edge.", "Coordinates of k are in the reciprocal axes of the conventional cell."], "caution": "Some of these results are doubtful; see the notes after them.", "values": {"electron_mass_mₑ": 2.8, "electron_masses_by_direction_mₑ": {"at 2° from a": 1.7, "along b": 2.7, "at 2° from the normal to the ab plane": 9.2}, "electron_density_of_states_mass_mₑ": 4.5, "effective_density_of_conduction_states_at_300_K_per_cm3": 2.4e+20, "conduction_bottom_at": "near k = (0, 0.43, 0)", "distance_to_the_next_conduction_band_eV": 0.0, "hole_mass_mₑ": 6.3, "hole_masses_by_direction_mₑ": {"along b": 2.8, "at 5° from a": 11, "at 5° from the normal to the ab plane": 40}, "hole_density_of_states_mass_mₑ": 9.6, "effective_density_of_valence_states_at_300_K_per_cm3": 7.4e+20, "valence_top_at": "near k = (0, 0.43, 0)", "distance_to_the_next_valence_band_eV": 0.0}, "structure": {"cell": {"a": 7.647, "b": 5.234, "c": 12.366, "beta": 91.2}, "sites": [["C", "2a", 0.0166, 0, 0.1729], ["C", "2a", 0.0581, 0.1705, 0.0913], ["C", "2a", 0.0672, 0.1457, 0.667], ["C", "2a", 0.0985, 0.6233, 0.2843], ["C", "2a", 0.1376, 0.8066, 0.2031], ["C", "2a", 0.1456, 0.9766, 0.5826], ["C", "2a", 0.1518, 0.5305, 0.7709], ["C", "2a", 0.1826, 0.3387, 0.6891], ["C", "2a", 0.2185, 0.1569, 0.0398], ["C", "2a", 0.2222, 0.4395, 0.314], ["C", "2a", 0.3027, 0.7961, 0.1524], ["C", "2a", 0.3305, 0.3142, 0.6144], ["C", "2a", 0.3401, 0.9745, 0.0707], ["C", "2a", 0.3851, 0.4322, 0.2649], ["C", "2a", 0.4246, 0.607, 0.1858], ["H", "2a", 0.0368, 0.8163, 0.9306], ["H", "2a", 0.1901, 0.3022, 0.3759], ["H", "2a", 0.2472, 0.2933, 0.9765], ["H", "2a", 0.3869, 0.02, 0.501], ["H", "2a", 0.4668, 0.9668, 0.0329], ["H", "2a", 0.4801, 0.2882, 0.2882], ["H", "2a", 0.4482, 0.0988, 0.8513], ["O", "2a", 0.0898, 0.7775, 0.5457], ["O", "2a", 0.2543, 0.7059, 0.7934], ["O", "2a", 0.4548, 0.4567, 0.6026], ["N", "2a", 0.3006, 0.0931, 0.5554]], "relaxed_in": "r²SCAN+rVV10", "starting_structure": "a measured one from the Crystallography Open Database"}, "ground_state": {"method": "r²SCAN+rVV10", "program": "dft", "energy_above_hull_meV_per_atom": 224, "magnetic_order": "none"}, "notes_on_the_results": {"notes": ["The remaining notes are on the crystal's structure and ground state.", "Its volume ends 6% smaller than in the measured structure from which it began. The calculation leaves out thermal and zero-point expansion.", "In our tests on crystals of molecules, so narrow a gap in r²SCAN+rVV10 was typically 25 to 40% narrower than HSE06's, which may itself be too narrow."], "on_the_method": {"known_error": "We have no test on crystals of molecules or on bands as narrow as its holes', whose masses depend strongly on the functional, and whose real carriers often hop as small polarons."}}, "run_times": {"this_property": ["r²SCAN+rVV10 single point with band energies, 6 runs (52 atoms, 24 k-points): from 10 s (bands at 2 k-points) to 2.5 min (bands at 320 k-points) on 16 vCPUs, summing to 6.8 min.", "BoltzTraP2, band interpolation and Boltzmann transport (52 atoms, 6 bands, 452 irreducible k-points): 4 s on 4 vCPUs (AMD EPYC).", "Together these used 1.8 vCPU-hours."]}}